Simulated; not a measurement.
{"formula": "Ag2Al2TeSe3", "space_group": "C2", "property": "point defect", "of": {"defect": "interstitial H"}, "method": {"name": "r²SCAN+rVV10 supercell at one k-point, searched from several starting structures in PBEsol, corrected for its size, and set against HSE06's band edges", "program": "VASP 6.6.1, with our DFT code for the band edges and the permittivity, and pydefect 0.10.1 for the correction", "known_error": "Hydrogen's levels were 0.07 eV from measured ones on average in eight semiconductors; formation energies were 0.5 eV off for Schottky and Frenkel pairs, nearly all in halides, and a like calculation of neutral oxygen vacancies was 0.8 eV off."}, "notes": ["Charges from +1 to −1 were calculated, in a supercell of 48 atoms whose images lie 11.1 Å apart. There, at one mean-value k-point, away from Γ, VASP relaxed 14 defect structures with PBEsol, and then, with r²SCAN+rVV10, the best at each charge that the defect held. A relaxation stops, often at its first step in the second functional, once it is predicted to gain under 4 meV more in the first or 8 meV in the second, and that gain is counted. One that runs out of steps may have up to 50 meV left. The size correction (after Kumagai and Oba) uses a static permittivity of 8.4 to 8.9 by axis.", "H₂ is taken as no richer than at 1000 K and 1 bar, and all else is at 0 K.", "Only its likeliest places were calculated, so a lower one may have been missed. Only the nearest neighbours are listed, so longer bonds may be left out.", "The remaining notes are on the crystal's structure and ground state.", "r²SCAN+rVV10 puts Cu's and Ag's filled d levels too high, so such a compound's gap is typically 0.6 to 1.1 eV too narrow, and can close."], "caution": "Some of these results are doubtful; see the notes after them.", "values": {"host_band_gap_eV": 2.19, "stable_charges": [1, -1], "transition_levels": [{"charges": "+1/-1", "above_valence_band_eV": 1.15, "below_conduction_band_eV": 1.05}], "formation_energy_with_fermi_level_at_valence_band_top_eV": {"+1": 0.72, "0": 2.17, "-1": 3.01}, "formation_energy_with_fermi_level_in_mid_gap_eV": 1.82, "growth_for_these_energies": {"favours_the_defect": "most", "chemical_potentials_from_elements_at_0_K_eV": {"H": -0.71}, "in_equilibrium_with": ["H₂ gas at 1000 K and 1 bar"]}, "capture_of_a_carrier": {"charge_before": 0, "captures": "electron", "zero_phonon_line_eV": 1.35, "relaxation_energy_eV": 1.01, "mean_phonon_energy_meV": null, "huang_rhys_factor": null, "classical_barrier_to_nonradiative_capture_eV": null, "emission_peak_if_radiative_eV": null, "emission_width_at_300_K_eV": null}}, "structure": {"cell": {"a": 12.573, "b": 6.013, "c": 6.137, "beta": 117.71}, "sites": [["Ag", "4c", 0.133, 0, 0.873], ["Al", "4c", 0.129, 0.5251, 0.3892], ["Te", "2a", 0, 0.2886, 0], ["Se", "2b", 0, 0.7369, 0.5], ["Se", "4c", 0.2495, 0.2697, 0.7107]], "relaxed_in": "r²SCAN+rVV10", "starting_structure": "a calculated one from the Open Quantum Materials Database"}, "ground_state": {"method": "r²SCAN+rVV10", "program": "our DFT code", "energy_above_hull_meV_per_atom": 29, "magnetic_order": "none"}, "notes_on_the_results": {"notes": ["Aligned by the mean electrostatic potential, HSE06's valence-band top lies 0.38 eV below r²SCAN+rVV10's, and its conduction-band bottom 0.15 eV above r²SCAN+rVV10's, whose gap is 1.66 eV with the supercell's settings. These values leave out spin–orbit coupling, which narrows the ground state's gap by 0.06 eV. Unless it is said below, a deep level stays put while those edges move, so its depth changes by that edge's shift.", "The level (+1/−1) takes more than one electron at once (negative U), and there the charge 0 lies 0.30 eV higher.", "At a charge of +1, it has 1 Se at 1.54 Å. At a charge of −1, it has 2 Al at 1.72 to 1.83 Å.", "At a charge of 0 the defect can capture an electron from the conduction-band bottom, which frees 1.35 eV. The atoms then rearrange, by 14.9 amu^½ Å in mass-weighted distance, and give 1.01 eV to phonons, so the emission peaks at 0.34 eV. Of that relaxation, 0.09 eV is the correction for the cell's size, mostly for the ions' polarisation beyond it. The motion and its forces are only those within the cell. An atom moves by 1.5 Å or more, so that distance is too long if a like site lies nearer. By the forces that set off that motion, the phonons' mean energy is 29 meV, and so the Huang–Rhys factor is 35. That makes the band 0.40 eV wide at half its height in the cold, and 0.56 eV at 300 K. The two states' parabolas cross 0.03 eV up, which is the classical barrier to capture without light. Any error in HSE06's gap passes into these energies. This capture is at the level (0/−1), 0.85 eV above the valence-band top and 1.35 eV below the conduction-band bottom. That isn't among the levels above, since the state at a charge of 0 misses being stable by 0.30 eV where it comes nearest. In that state, with one unpaired electron and 64% of the atoms' spin on two Ag, one H and one Se, it has 2 Ag at 1.81 to 1.85 Å. One pair of parabolas doesn't describe so long a move, so the phonons' energy, the Huang–Rhys factor and the barrier can't be trusted. By these energies so much of what the capture frees goes to phonons that it would hardly give light, so its peak and width are only for information. In our tests in GaN, this method's emission peaks were 0.15 to 0.9 eV too low.", "These further numbers aren't settled. At a charge of 0 the search for a trapped electron found one that is bound by 0.77 eV, but only 21% of it lies on its leading atom. The distortion that traps the electron costs 1.05 eV, so that its light would peak at 0.37 eV."]}, "run_times": {"this_property": ["Our DFT code, r²SCAN single point, 2 runs (8 atoms): 8 s (50 k-points) and 30 s (200 k-points) on 4 vCPUs.", "Our DFT code, r²SCAN single point with band energies, 2 runs (8 atoms, 50 k-points): 9 s (bands at 5 k-points) and 18 s (bands at 106 k-points) on 4 vCPUs (AMD EPYC).", "Our DFT code, HSE06 single point with band energies (8 atoms, 50 k-points, bands at 3 k-points): 92 s on 16 vCPUs (AMD EPYC).", "Our DFT code, r²SCAN single point with band energies (8 atoms, 5×5×5 k-mesh, bands at 4 k-points): 18 s on 4 vCPUs (AMD EPYC).", "Our DFT code, r²SCAN DFPT Γ-point phonons, permittivity and Born charges with their ground state (8 atoms, 75 k-points, 7×7×7 k-mesh for the density and further k-points of its own for the field's response): 78 s on 16 vCPUs (AMD EPYC).", "pydefect, finite-size charge corrections, 20 runs: 2 to 4 s each on 4 vCPUs (AMD EPYC), summing to 62 s.", "Its runs, timed or not, include those on the perfect crystal, and any on an element, but not those behind its hull of competing phases."]}}